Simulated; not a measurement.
{"formula": "Ac3Al4Sn2", "space_group": "C2/m", "property": "plasma frequency and Fermi velocity", "method": {"name": "r²SCAN", "program": "The DFT code and BoltzTraP2 26.3.1", "known_error": "In our tests on 28 metals, its plasma frequencies missed the measured ones by 13% in the median and were mostly too high, most of all in the magnets Fe and FeSn, at 1.7 and 2.6 times the measured."}, "notes": ["BoltzTraP2 interpolated the bands from 644 irreducible k-points. The sums over the Fermi surface are at 300 K, without spin–orbit coupling. The plasma frequency is Drude's, unscreened. All electrons are taken to have one mean free path λ, which isn't calculated. Correlations that make electrons heavier are left out."], "values": {"plasma_frequency_eV": 3.18, "rms_fermi_velocity_1e5_m_per_s": 5.94, "resistivity_times_mean_free_path_1e-16_ohm_m2": 29.7, "lowest_plasma_frequency_eV": 2.58, "highest_plasma_frequency_eV": 3.47, "resistivity_times_mean_free_path_along_best_axis_1e-16_ohm_m2": 25.1, "resistivity_times_mean_free_path_along_worst_axis_1e-16_ohm_m2": 43.2}, "structure": {"cell": {"a": 12.41, "b": 4.564, "c": 9.242, "beta": 98.75}, "sites": [["Ac", "2a", 0, 0, 0], ["Ac", "4i", 0.3351, 0, 0.3304], ["Al", "4i", 0.0491, 0, 0.3901], ["Al", "4i", 0.2714, 0, 0.949], ["Sn", "4i", 0.3852, 0, 0.7216]], "relaxed_in": "r²SCAN", "starting_structure": "a calculated one from the Alexandria database"}, "ground_state": {"method": "r²SCAN", "program": "dft", "energy_above_hull_meV_per_atom": 0, "magnetic_order": "none"}, "notes_on_the_results": {"notes": ["The plasma frequency is 3.47 eV along b, 3.42 at 19° from [10−1] and 2.58 at 2° from [101], with a root mean square of 3.18. On their own k-mesh, these sums have 0.32 states per eV and atom at the Fermi level.", "The resistivity times λ is 25.1 × 10⁻¹⁶ Ω m² along b, 26.4 at 18° from [10−1] and 43.2 along [101], with a harmonic mean of 29.7."]}, "run_times": {"this_property": ["r²SCAN single point with band energies, 5 runs (9 atoms, 200 k-points): from 21 s (bands at 320 k-points) to 52 s (bands at 644 k-points) on 16 vCPUs (Intel Xeon), summing to 2.7 min.", "BoltzTraP2, band interpolation and Boltzmann transport, 3 runs (9 atoms): from 2 s (4 bands, 86 irreducible k-points) to 4 s (5 bands, 644 irreducible k-points) on 4 vCPUs (Intel Xeon), summing to 9 s.", "Together these used 44 vCPU-minutes."]}}